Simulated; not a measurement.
{"formula": "KTl2Br4", "space_group": "P2/m", "property": "orbital make-up of the electronic states", "method": {"name": "r²SCAN+rVV10, with Löwdin's projections of the states", "program": "our DFT code", "known_error": "In our tests on 61 crystals, our DFT code and VASP agreed within 0.05 eV on a centre and 1 point on a share nine times in ten, but another choice of orbitals often changes a share by 10 to 60% of itself, and typically moves a centre by 0.1 eV, or by 0.3 for an early metal's d and 0.7 for a metal's p."}, "notes": ["Our DFT code projects the states on free atoms' orbitals, made orthogonal by Löwdin's method, and our own script averages over energy, so counts and shares are approximate.", "A shell's centre is the mean energy of the middle 80% of its filled states, over all its element's atoms, and its marks are the means around their 10% and 90% points. Its count includes its share of the bonds, so a formally empty shell has one too.", "Energies are from the valence-band top, and states are counted down to −17 eV. A shell may have gaps between its marks, so its centre is a mean and needn't be a level. Weight in a distant band can pull a mark far out, and the centre too.", "The shares of the highest filled and the lowest empty state are means over any states that are degenerate with them. Those within 0.3 eV can differ, since a flatter band nearby can outweigh that state.", "The rest of the states lies in shells that aren't named, such as most elements' outer s, or in no orbital, as between the atoms. Most metals' empty p shells aren't projected on, so their neighbours' counts and shares take in part of that weight.", "These states are calculated without spin–orbit coupling, which would split Br 4p and Tl 6p.", "The remaining notes are on the crystal's structure and ground state.", "r²SCAN+rVV10 can choose the wrong magnetic order, or give one to a crystal that really has none."], "caution": "The crystal's structure or ground state is in some doubt; see the notes after the results.", "structure": {"cell": {"a": 8.054, "b": 4.409, "c": 8.107, "beta": 107.41}, "sites": [["K", "1a", 0, 0, 0], ["Tl", "1e", 0.5, 0.5, 0], ["Tl", "1g", 0.5, 0, 0.5], ["Br", "2m", 0.2821, 0, 0.7852], ["Br", "2n", 0.2664, 0.5, 0.2243]], "relaxed_in": "r²SCAN+rVV10", "starting_structure": "a calculated one from the Alexandria database"}, "values": {"filled_shells": {"K 3p": {"electrons_per_atom": 6.0, "centre_eV": -12.85, "lower_mark_eV": -12.9, "upper_mark_eV": -12.8}, "Tl 6s": {"electrons_per_atom": 1.8, "centre_eV": -4.21, "lower_mark_eV": -5.6, "upper_mark_eV": -0.5}, "Tl 6p": {"electrons_per_atom": 0.9, "centre_eV": null, "lower_mark_eV": null, "upper_mark_eV": -2.1}, "Br 4p": {"electrons_per_atom": 5.4, "centre_eV": -2.12, "lower_mark_eV": -3.6, "upper_mark_eV": -1.2}}, "shares_within_0.3_eV_of_the_valence_band_top_percent": {"Br 4p": 63, "Tl 6s": 35, "the rest": 2}, "shares_within_0.3_eV_of_the_conduction_band_bottom_percent": {"Br 4p": 61, "Tl 6s": 37, "the rest": 2}, "shares_of_the_highest_filled_state_percent": {"Br 4p": 64, "Tl 6s": 35, "the rest": 1}, "shares_of_the_lowest_empty_state_percent": {"Br 4p": 60, "Tl 6s": 36, "the rest": 4}}, "ground_state": {"method": "r²SCAN+rVV10", "program": "our DFT code", "energy_above_hull_meV_per_atom": 104, "magnetic_order": "antiferromagnetic"}, "notes_on_the_results": {"notes": ["Part of Tl 6p lies far down, among the s bands, which pull its lower mark down to −14.5 eV, and can pull its centre too, which comes out at −4.95 eV, so neither is given as a value.", "The highest energy at which K 3p holds most of the states is −12.73 eV, and the next band begins 1.80 eV above that.", "The remaining notes are on the crystal's structure and ground state.", "In r²SCAN+rVV10, a gap as narrow as this crystal's is often half the real one, or less.", "By the formula's charges, its Tl has a partly filled s shell, so in the real crystal those ions may split into two valences, and have no moments. In our tests the lowest forms of BaBiO₃, SrBiO₃ and BiO₂ had two Bi sites and no moments."]}, "run_times": {"this_property": ["Our DFT code, r²SCAN+rVV10 single point with density of states (14 atoms, 63 k-points, 390-point k-mesh for the density of states, spin-polarised): 51 s on 16 vCPUs (Intel Xeon)."]}}